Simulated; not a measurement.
{"formula": "Bi2MgAlO6", "space_group": "P2_1/c", "property": "relaxed structure and formation energy", "method": {"name": "r²SCAN", "program": "dft", "known_error": "On oxides and halides in our tests, it missed measured formation enthalpies by 0.07 eV per atom and volumes by 1% on average. Its competing phases and elements may have used any of our builds. Put on one zero, their energies agreed within 0.13 meV per atom in nine of ten, but about one magnetic run in fifty ended in another state."}, "notes": ["A learned potential took the relaxation's first steps, and DFT finished it. No distortion of lower symmetry was looked for, except any that an order of spins or orbitals brings, so the crystal may be unstable against one.", "The values with spin–orbit coupling rest on a further run, with no atom moved and the spins started along c. All the others leave it out. In our tests on four compounds of Pb, formation energies lay 0.12 eV per atom below measured enthalpies on average without the coupling, and 0.03 below with it.", "The hull is built from a list of measured and predicted phases of these elements, in the same method. Most of those were relaxed by a learned potential and then loosely by DFT, which in a few left the potential's cell as it was.", "Without spin–orbit coupling, which lowers free atoms of Tl, Pb, Bi and Po, the cohesive energy is too high.", "The states at the Fermi level are averaged over about 0.1 eV.", "A label such as O1 counts that element's sites, in the structure's order.", "The formation energy is relative to rhombohedral Bi, hcp Mg, fcc Al and O₂ molecules.", "Our list of phases has no other structure of this formula, so none was compared.", "Without a U, r²SCAN can turn an insulating oxide or halide with moments into a metal.", "r²SCAN can give a metal moments that are too large, or that the real one lacks, and can choose the wrong order."], "caution": "Some of these results are doubtful; see the notes after them.", "structure": {"cell": {"a": 5.333, "b": 5.59, "c": 9.29, "beta": 124.73}, "sites": [["Bi", "4e", 0.2399, 0.053, 0.7489], ["Mg", "2a", 0, 0, 0], ["Al", "2d", 0.5, 0, 0.5], ["O", "4e", 0.1586, 0.1847, 0.455], ["O", "4e", 0.2707, 0.7082, 0.4511], ["O", "4e", 0.3595, 0.033, 0.2602]], "relaxed_in": "r²SCAN", "before_relaxation": {"source": "a calculated one from the Alexandria database", "space_group": "P2_1/c", "cell": {"a": 5.387, "b": 5.65, "c": 9.383, "beta": 124.78}, "sites": [["Bi", "4e", 0.2388, 0.056, 0.7491], ["Mg", "2a", 0, 0, 0], ["Al", "2d", 0.5, 0, 0.5], ["O", "4e", 0.1598, 0.1851, 0.4548], ["O", "4e", 0.27, 0.7085, 0.451], ["O", "4e", 0.3591, 0.0335, 0.2605]]}}, "values": {"formation_energy_eV_per_atom": -2.002, "energy_above_hull_meV_per_atom": 92, "cohesive_energy_eV_per_atom": 4.69, "band_gap_eV": 0.0, "states_at_fermi_level_per_eV_per_atom": 0.4, "unenhanced_sommerfeld_coefficient_mJ_per_K2_per_mol_of_atoms": 0.94, "density_g_per_cm3": 8.25, "volume_Å3_per_atom": 11.38, "magnetic_order": "ferromagnetic", "kind_of_order_is_decided_in_this_method": false, "net_moment_μB_per_formula_unit": 0.58, "formation_energy_with_spin_orbit_eV_per_atom": -1.903, "band_gap_with_spin_orbit_eV": 0.0, "states_at_fermi_level_with_spin_orbit_per_eV_per_atom": 0.41, "dimensions_of_bonding": 3, "is_polar": false, "nearest_neighbours_Å": {"Al–O": 1.91, "Mg–O": 2.07, "Bi–O": 2.24}, "neighbours": {"Bi": "8 O at 2.24 to 2.65 Å", "Mg": "6 O (2 at 2.07 and 4 at 2.10 Å) [MgO₆ octahedron, angles 87 to 93°]", "Al": "6 O (2 at 1.91, 2 at 1.92 and 2 at 1.93 Å) [AlO₆ octahedron]", "O1": "1 Al at 1.92 Å, 1 Mg at 2.10 Å and 3 Bi (1 at 2.30, 1 at 2.62 and 1 at 2.64 Å)", "O2": "1 Al at 1.93 Å, 1 Mg at 2.10 Å and 3 Bi (1 at 2.31, 1 at 2.62 and 1 at 2.65 Å)", "O3": "1 Al at 1.91 Å, 1 Mg at 2.07 Å and 2 Bi at 2.24 and 2.39 Å"}, "shortest_distances_of_other_pairs_Å": {"Bi–Mg": 3.14, "Bi–Al": 3.15, "Bi–Bi": 3.8, "Mg–Al": 3.82}, "lowest_mixture_of_other_formulas": [{"formula": "Bi4O7", "space_group": "P-1", "share_of_atoms": 0.55, "formation_energy_eV_per_atom": -1.197, "structure_is_from": "the Materials Project"}, {"formula": "MgAl2O4", "space_group": "Fd-3m", "share_of_atoms": 0.35, "formation_energy_eV_per_atom": -3.254, "structure_is_from": "the Materials Project"}, {"formula": "MgO", "space_group": "Fm-3m", "share_of_atoms": 0.1, "formation_energy_eV_per_atom": -2.973, "structure_is_from": "the Materials Project"}], "energy_above_that_mixture_meV_per_atom": 92}, "notes_on_the_results": {"notes": ["Through its 8 O, Bi shares faces with 1 Mg and 1 Al, edges with 4 Bi, 2 Mg and 2 Al, and corners with 6 Bi, 1 Mg and 1 Al. Through its 6 O, Mg shares faces with 2 Bi, edges with 4 Bi, and corners with 2 Bi and 6 Al. Through its 6 O, Al shares faces with 2 Bi, edges with 4 Bi, and corners with 2 Bi and 6 Mg.", "The magnetic order is undecided, since the lowest states are too close to rank with confidence.", "By the formula's charges, its Bi has a partly filled s shell, so in the real crystal those ions may split into two valences, and have no moments. In our tests the lowest forms of BaBiO₃, SrBiO₃ and BiO₂ had two Bi sites and no moments."]}, "run_times": {"relaxation_and_ground_state": ["The learned potential PET-MAD, first guess at the structure, which DFT may not use (20 atoms): 14 s on 4 vCPUs (AMD EPYC).", "r²SCAN single point, 2 runs (20 atoms): 13 s (90 k-points, light settings) and 18 s (36 k-points, spin-polarised) on 4 vCPUs (AMD EPYC).", "r²SCAN single point, 10 runs (20 atoms): from 6 s (90 k-points, spin-polarised, light settings) to 32 s (392 k-points, spin-polarised) on 16 vCPUs (AMD EPYC), summing to 2.1 min.", "r²SCAN relaxation, 3 runs (20 atoms): from 17 s (180 k-points, 5 steps) to 36 s (180 k-points, spin-polarised, 6 steps) on 16 vCPUs (AMD EPYC), summing to 85 s.", "r²SCAN single point with band energies, 2 runs (20 atoms, 392 k-points, spin-polarised): 27 s (bands at 24 k-points) and 36 s (bands at 272 k-points) on 16 vCPUs (AMD EPYC).", "r²SCAN single point with density of states (20 atoms, 96 k-points, 768-point k-mesh for the density of states, spin-polarised): 20 s on 16 vCPUs (AMD EPYC).", "r²SCAN+SOC single point with density of states (20 atoms, 96 k-points, 768-point k-mesh for the density of states): 1.7 min on 16 vCPUs (AMD EPYC).", "Together these used 1.8 vCPU-hours."]}}